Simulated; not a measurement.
{"property": "core-level binding energies and their shifts (XPS)", "surface": "bare TiN(100)", "species": "What this step leaves on the surface.", "step": "Dissociative adsorption, on bare TiN(100): TaCl₅ dissociates at its bond to Cl", "equation": "TaCl₅ → TaCl₄* + Cl*", "notation": "A star marks what is bound to the surface.", "molecules": ["TaCl₅, tantalum pentachloride"], "structure_from": "r²SCAN+rVV10 in our DFT code relaxed it, after a search with a learned potential. In that functional the step's energy is -4.60 eV, where a negative one is downhill. That doesn't show that the step occurs, and the product may have lower forms.", "series": ["Core levels after a step on several surfaces: TaCl₅ dissociates at its bond to Cl, changing the surface", "Core levels after a step on bare TiN(100): MCl₅ dissociates at its bond to Cl, changing the central atom M", "Core levels after a step on bare TiN(100): TaL₅ dissociates at its bond to L, changing the ligand L"], "slab": "The slab was cut from the bulk crystal, with 4 atomic layers. The lowest 2 are held at the bulk's places. Here its cell has 52 Ti, 52 N, Ta and 5 Cl in all, on 1.16 nm², which makes 0.86 of the added species per nm².", "definition": "A binding energy is the energy that takes one electron out of that atom's core shell, with the other electrons relaxed and the nuclei held, as in the main line of an X-ray photoelectron spectrum (XPS). It counts from the Fermi level. For a shift from a gas, the clean face's work function is added. A shift is this line less the other, so that a positive one is a higher binding energy. Its initial-state part is the change in the depth of the shell's Kohn–Sham level without a hole, and its final-state part is the rest, which is negative where the hole is better screened. Satellites, multiplets and vibrations are left out.", "method": "Plane-wave PAW DFT in VASP 6.6.1, in r²SCAN, RPBE and PBEsol, all on that one structure, with a cutoff of 450 eV, real-space projectors, Gaussian smearing of 0.15 eV, a Γ-centred 3×3 mesh, and the Coulomb kernel cut off across the vacuum. The PAW files are Ti_sv, N_GW, Ta_pv and Cl_GW. Each energy is the difference of two self-consistent total energies, with and without the hole (ΔSCF). The hole is spherical and has no spin, and the rest of the core is frozen. The runs have no spin. The electron goes to the Fermi level. Our own classical correction, for a charge and its mirror image with the calculated dipole, takes out the repulsion of the hole's periodic images. Charges are Bader's, from critic2, and count the hole's own. They're only a rough guide to a shift, since a hole makes its atom's basin swell, and the border between two atoms of one element moves easily. So a species' gain of Bader electrons overstates what the hole draws from the slab, most of all where its atom is bonded to the surface. A bond here is a distance within about 0.4 Å of the sum of two covalent radii.", "scale": "The calculation gives only differences, so each functional is made to match one measured line of each element, which no shift depends on: Ta 4f7/2 at 21.6 eV from the Fermi level in tantalum (as given by the X-Ray Data Booklet); Cl 2p3/2 at 207.39 eV in HCl gas (as given by Beach, 1985); Ti 2p3/2 at 453.8 eV from the Fermi level in titanium (as given by the X-Ray Data Booklet); N 1s at 405.52 eV in NH3 gas (as given by Jana and Herbert, 2023).", "known_errors": "Our lab check was on faces of metals, clean and with atoms or small molecules. r²SCAN missed 19 measured shifts of the substrate's own top atoms by 0.07 eV on average, or 20% of their mean size (RPBE by 0.06 eV and PBEsol by 0.06 eV), and by 0.1 at most, and had the right sign in 15 of the 15 of 0.2 eV or more. It missed 34 binding energies by 0.20 eV on average, or 0.05% (RPBE by 0.26 eV and PBEsol by 0.27 eV), and by 0.7 at most. In a change of those from one species or surface to another it missed by 0.29 eV, or 23% of the changes' mean size. That met our own marks. It had no case like this one, with such a species on this sort of substrate, so these values' errors may be larger. A transition metal's own line in a compound is less sure: r²SCAN missed 6 measured shifts of Ti, Cr, Fe and Co between gases by 0.45 eV on average, or 18% (HSE06 by 0.30 eV). The scale of Ta and Ti is set in a metallic crystal, and carries over to other materials less well. On such scales r²SCAN's binding energies of gases were off from measurements by -0.1 to +0.1 eV for Sn, -1.2 to -0.3 eV for Ti, -1.1 to -0.3 eV for Cr, +0.3 to +0.4 eV for Fe and +0.2 to +0.9 eV for Co (at most 0.3%), and no other element was tested. A distance between such a line and another element's has that error too, and shifts between like compounds should be surer. On the molecules by which we chose the PAW files, r²SCAN's shifts differed on average from those of all-electron PySCF, whose whole core relaxes, by 0.19 eV for Ta (6%; 3 molecules; 0.07 eV in the final-state part alone), 0.09 eV for Cl (3%; 7 molecules; 0.03 eV in the final-state part alone), 0.09 eV for Ti (3%; 3 molecules; 0.10 eV in the final-state part alone) and 0.04 eV for N (1%; 8 molecules; 0.02 eV in the final-state part alone). In tests on Al, Cu or Ru, a line moved by 0.02 eV on average and 0.07 at most with the holes twice as far apart, at the same coverage (6 holes, in PBEsol); by 0.01 eV on average and 0.02 at most with a finer k-mesh (6 holes, in PBEsol); by 0.04 eV on average and 0.14 at most with a cutoff of 600 eV and exact projectors (6 holes, in r²SCAN). At the top of a tall species the holes' distance moved one by 0.11 eV. No thicker slab of a metal was tested. No shift of a surface species from a free molecule was checked against measurements, and such a one also has the error of the face's vacuum level. The lines are for this coverage, and include the field of the species in the other cells. In three PBEsol tests outside metals, a quarter of the coverage moved a line by 0.14 to 0.37 eV, or 14 to 27% of the species' change to the vacuum level. A line also depends on its structure: bonds 0.02 Å shorter moved one molecule's Hf 4f by 0.22 eV.", "substrate": {"about": "Its own lines are of a hole in a supercell of 128 atoms of the bulk crystal, at the slab's calculated lattice. The scales' crystals have lattices of their own, so even a pure metal's line can differ a little from the one that sets its scale.", "binding_energy_eV": {"Ti 2p3/2": {"r²SCAN": 454.73, "RPBE": 454.75, "PBEsol": 454.76}, "N 1s": {"r²SCAN": 397.22, "RPBE": 397.22, "PBEsol": 397.43}}, "clean_face's_work_function_eV": {"r²SCAN": 2.71, "RPBE": 2.63, "PBEsol": 2.91}, "work_function_with_the_species_in_r²SCAN_eV": 4.16}, "lines": [{"line": "Ta 4f7/2", "atom": "Ta1", "which_is": "Ta in Cl4Ta, bonded to 4 Cl, and to N of the surface", "atoms_like_it_with_itself": 1, "bond_lengths_ang": {"Cl": [2.38, 2.41, 2.41, 2.41], "surface N": [1.98]}, "height_over_the_clean_face's_outermost_heavy_atom_ang": 2.0, "binding_energy_eV": {"r²SCAN": 23.9, "RPBE": 23.76, "PBEsol": 23.74}, "shifts": [{"from": "free TaCl5's Ta bonded to 5 Cl", "eV": {"r²SCAN": -7.24, "RPBE": -6.91, "PBEsol": -6.61}, "initial-state_part_in_r²SCAN_eV": -3.72, "final-state_part_in_r²SCAN_eV": -3.52}], "in_r²SCAN": {"bader_charge_without_and_with_the_hole_e": [1.93, 1.43], "species'_gain_of_bader_electrons_with_the_hole": 1.32, "correction_for_the_hole's_images_already_included_eV": -0.01}}, {"line": "Cl 2p3/2", "atom": "Cl2", "which_is": "Cl, bonded to Ti of the surface", "atoms_like_it_with_itself": 1, "bond_lengths_ang": {"surface Ti": [2.34]}, "height_over_the_clean_face's_outermost_heavy_atom_ang": 2.4, "binding_energy_eV": {"r²SCAN": 197.92, "RPBE": 197.9, "PBEsol": 197.89}, "shifts": [{"from": "free TaCl5's Cl bonded to Ta (the mean of 5 such atoms, at 205.97 eV in r²SCAN, which lie from 205.54 to 206.26)", "eV": {"r²SCAN": -5.34, "RPBE": -5.33, "PBEsol": -5.17}, "initial-state_part_in_r²SCAN_eV": -3.4, "final-state_part_in_r²SCAN_eV": -1.94}], "in_r²SCAN": {"bader_charge_without_and_with_the_hole_e": [-0.67, -0.01], "species'_gain_of_bader_electrons_with_the_hole": 0.51, "correction_for_the_hole's_images_already_included_eV": -0.03}}, {"line": "Cl 2p3/2", "atom": "Cl3", "which_is": "Cl in Cl4Ta, bonded to Ta, and to Ti of the surface", "atoms_like_it_with_itself": 4, "bond_lengths_ang": {"Ta": [2.41], "surface Ti": [2.53]}, "height_over_the_clean_face's_outermost_heavy_atom_ang": 2.5, "binding_energy_eV": {"r²SCAN": 199.5, "RPBE": 199.46, "PBEsol": 199.46}, "shifts": [{"from": "free TaCl5's Cl bonded to Ta (the mean of 5 such atoms, at 205.97 eV in r²SCAN, which lie from 205.54 to 206.26)", "eV": {"r²SCAN": -3.76, "RPBE": -3.77, "PBEsol": -3.6}, "initial-state_part_in_r²SCAN_eV": -1.61, "final-state_part_in_r²SCAN_eV": -2.15}], "in_r²SCAN": {"bader_charge_without_and_with_the_hole_e": [-0.65, -0.06], "species'_gain_of_bader_electrons_with_the_hole": 0.74, "range_of_the_like_atoms'_initial-state_shifts_from_this_one_eV": [-0.09, 0.01], "correction_for_the_hole's_images_already_included_eV": -0.01}}, {"line": "Ti 2p3/2", "atom": "Ti4", "which_is": "surface Ti bonded to 5 N, and to Cl of the species", "atoms_like_it_with_itself": 4, "bond_lengths_ang": {"N": [2.07, 2.12, 2.14, 2.14, 2.19], "species Cl": [2.54]}, "height_over_the_clean_face's_outermost_heavy_atom_ang": 0.0, "binding_energy_eV": {"r²SCAN": 454.81, "RPBE": 454.82, "PBEsol": 454.82}, "shifts": [{"from": "the substrate's own line", "eV": {"r²SCAN": 0.09, "RPBE": 0.06, "PBEsol": 0.07}, "initial-state_part_in_r²SCAN_eV": 0.15, "final-state_part_in_r²SCAN_eV": -0.06}], "in_r²SCAN": {"bader_charge_without_and_with_the_hole_e": [1.79, 1.42], "range_of_the_like_atoms'_initial-state_shifts_from_this_one_eV": [0.0, 0.08], "correction_for_the_hole's_images_already_included_eV": 0.0}}, {"line": "Ti 2p3/2", "atom": "Ti5", "which_is": "surface Ti bonded to 5 N, and to Cl of the species", "atoms_like_it_with_itself": 1, "bond_lengths_ang": {"N": [2.11, 2.12, 2.12, 2.15, 2.2], "species Cl": [2.34]}, "height_over_the_clean_face's_outermost_heavy_atom_ang": 0.1, "binding_energy_eV": {"r²SCAN": 455.27, "RPBE": 455.21, "PBEsol": 455.2}, "shifts": [{"from": "the substrate's own line", "eV": {"r²SCAN": 0.55, "RPBE": 0.46, "PBEsol": 0.45}, "initial-state_part_in_r²SCAN_eV": 0.62, "final-state_part_in_r²SCAN_eV": -0.07}], "in_r²SCAN": {"bader_charge_without_and_with_the_hole_e": [1.94, 1.56], "correction_for_the_hole's_images_already_included_eV": 0.0}}, {"line": "N 1s", "atom": "N6", "which_is": "surface N bonded to 5 Ti, and to Ta of the species", "atoms_like_it_with_itself": 1, "bond_lengths_ang": {"Ti": [2.01, 2.19, 2.19, 2.19, 2.2], "species Ta": [1.98]}, "height_over_the_clean_face's_outermost_heavy_atom_ang": 0.0, "binding_energy_eV": {"r²SCAN": 398.08, "RPBE": 398.04, "PBEsol": 398.24}, "shifts": [{"from": "the substrate's own line", "eV": {"r²SCAN": 0.86, "RPBE": 0.82, "PBEsol": 0.8}, "initial-state_part_in_r²SCAN_eV": 0.78, "final-state_part_in_r²SCAN_eV": 0.08}], "in_r²SCAN": {"bader_charge_without_and_with_the_hole_e": [-1.82, -1.53], "correction_for_the_hole's_images_already_included_eV": 0.0}}], "agreement_of_the_functionals": {"shifts_whose_sign_they_agree_on": 5, "shifts_whose_sign_they_disagree_on": 0, "other_shifts_within_0.1_eV_of_zero_in_one_or_more": 1, "their_mean_span": "0.19 eV, or 6% of the shifts' mean size"}, "clean_face's_top_atoms'_binding_energies_in_r²SCAN_eV": ["N bonded to 5 Ti, 0.0 Å deep: 396.83", "Ti bonded to 5 N, 0.2 Å deep: 454.80", "N bonded to 6 Ti, 2.2 Å deep: 397.44", "Ti bonded to 6 N, 2.2 Å deep: 454.55"], "structure": {"about": "In Å, with z along the outward normal. The atoms with lines are numbered, and the rest of the species and the slab's nearest atoms follow.", "cell_ang": [[10.77, 0.0, 0.0], [0.0, 10.77, 0.0], [0.0, 0.0, 19.0]], "atoms": ["Ta1 0.00 0.00 0.00", "Cl2 -3.96 -3.25 0.36", "Cl3 0.42 -2.32 0.48", "Ti4 2.13 0.38 -2.04", "Ti5 -3.77 -2.99 -1.95", "N6 -0.02 -0.04 -1.98", "Cl 2.32 0.42 0.49", "Cl -2.30 -0.37 0.49", "Cl -0.42 2.33 0.48", "Ti -0.02 -0.05 -3.99", "N 4.16 0.79 -2.09", "N -3.34 -5.04 -2.11", "N 2.04 0.36 -4.16", "N -5.84 -3.37 -2.12", "N -1.70 -2.56 -2.09", "N 1.66 2.47 -2.09", "N 2.49 -1.72 -2.08", "N -4.20 -0.88 -2.08", "Ti -0.44 2.11 -2.04", "Ti 0.41 -2.19 -2.04", "N -3.75 -2.95 -4.15", "Ti -2.18 -0.48 -2.04", "Ti 4.10 0.78 -4.20", "Ti -5.41 -5.43 -2.19", "Ti 3.72 2.88 -2.19", "Ti 4.55 -1.31 -2.19", "Ti -1.28 -4.61 -2.19", "Ti 1.62 2.41 -4.20", "Ti 2.43 -1.69 -4.19", "N 0.38 -2.11 -4.15", "N -2.53 1.63 -2.09", "N -2.09 -0.46 -4.15", "N -0.43 2.02 -4.16"]}, "run_times": ["the ground state of a slab in VASP, in PBEsol and then RPBE and then r²SCAN (110 atoms): 2,475 s on 16 vCPUs (AMD EPYC).", "a core hole of a slab in VASP, in PBEsol and then RPBE and then r²SCAN, 6 runs (110 atoms): 2,229 to 3,453 s each on 16 vCPUs (AMD EPYC, Intel Xeon)."]}